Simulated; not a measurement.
{"formula": "CaMg6Ga", "space_group": "Amm2", "property": "optical response and colour of a metal", "method": {"name": "r²SCAN", "program": "dft", "known_error": "In our tests on 21 metals, its reflectance near 633 nm missed the measured one by 4 percentage points in the median, but by 19 to 28 in copper, TiN and AuAl₂, and in an earlier test by 38 in VN."}, "notes": ["The spectrum is that of independent particles, without local fields or spin–orbit coupling. The free electrons' damping isn't calculated, but taken as 0.1 eV. The transitions between bands are smeared by 0.1 eV, and their lifetimes, which would smooth peaks and dips, are left out.", "A reflectance is a flat surface's at normal incidence, and the colour is that of its mirror reflection in daylight. They and ε are means over polarisations. The film is free-standing and has that mean ε, and the sunlight is AM1.5G. The sphere is far smaller than the wavelength, and a value for a range is a mean over photon energy.", "The lowest plasmon is taken as the first energy at which ε₁ rises through zero with an ε₂ under 2, or under 5 if that zero is sharp. The strongest peak of energy loss can lie far higher. Over 8 eV ε₁ often grazes zero, so the plasmon can be many eV wide, and another zero could have counted. Its energy hasn't been tested against measurement."], "structure": {"cell": {"a": 5.082, "b": 6.227, "c": 11.843}, "sites": [["Ca", "2a", 0, 0, 0], ["Mg", "2b", 0.5, 0, 0.1631], ["Mg", "2b", 0.5, 0, 0.6344], ["Mg", "4d", 0, 0.2477, 0.7459], ["Mg", "4e", 0.5, 0.2464, 0.3964], ["Ga", "2a", 0, 0, 0.4672]], "relaxed_in": "r²SCAN", "starting_structure": "a calculated one from the Alexandria database"}, "values": {"unscreened_plasma_energy_of_free_electrons_eV": 4.72, "least_unscreened_plasma_energy_over_polarisations_eV": 4.1, "polarisation_of_plasmon_and_onset": "along c", "lowest_plasmon_eV": 11.1, "interband_onset_eV": null, "reflectance_percent": {"450 nm": 81, "550 nm": 84, "633 nm": 84, "650 nm": 84}, "permittivity_at_633_nm": {"ε1": -26, "ε2": 14}, "interband_ε2": {"0.5 eV": 168, "0.75 eV": 99, "1 eV": 69, "1.25 eV": 48, "1.5 eV": 29, "2 eV": 13, "3 eV": 4.7, "5 eV": 1.7}, "plasmonic_quality_−ε1/ε2_at_633_nm": 1.8, "colour_CIELAB": {"L*": 93, "a*": -1, "b*": 2, "C*": 2}, "sunlight_absorbed_by_an_opaque_piece_percent": 17, "daylight_through_a_10_nm_film_percent": 25, "width_of_hyperbolic_range_eV": 0.0, "absorption_of_a_small_sphere_in_water_um2_per_um3": {"400 to 700 nm": 10, "700 to 1350 nm": 1.9}, "mean_interband_ε2_from_800_to_2500_nm": 77}, "ground_state": {"method": "r²SCAN", "program": "dft", "energy_above_hull_meV_per_atom": 116, "magnetic_order": "none"}, "notes_on_the_results": {"notes": ["The free electrons' plasma energy is 4.72 eV (4.6 along a, 4.1 along b and 5.4 along c). The plasmon is given for light polarised along c, where the crystal conducts best. With the transitions between bands, the lowest plasmon lies at 11.10 eV, where that polarisation's ε₁ rises through zero and ε₂, with the free electrons' part, is 0.12.", "For light polarised along c, the ε₂ of the transitions between bands is already over 1 at 0.3 eV, the lowest energy that is looked at, so no onset is given. A clear window, in which it stays under 1 just above the plasmon, is looked for only where the plasmon lies under 5 eV.", "At 633 nm, depending on the polarisation, it reflects 85% along a, 81% along b and 86% along c, a contrast of 5 points.", "The absorption of a small sphere of it in water has no strong, clear peak between 0.5 and 5 eV, but rises to 308 μm² per μm³ by 5 eV. The sphere's plasmon needs ε₁ near −3.5 and a small ε₂."]}, "run_times": {"this_property": ["r²SCAN single point with independent-particle optics (8 atoms, 336 k-points, 168-point k-mesh for the optics, 102 bands, k·p interpolation between the k-points): 73 s on 4 vCPUs (AMD EPYC)."]}}